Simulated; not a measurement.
{"material": "amorphous Zr₀.₉Dy₀.₁O₁.₉₅ on GaN", "family": "amorphous insulators on GaN and silicon carbide", "design": {"channel": "GaN", "host": "Zr", "guest": "Dy", "share": 0.1, "nitrogen": 0}, "what": "one periodic stack of amorphous Zr₀.₉Dy₀.₁O₁.₉₅ and GaN(0001), with two interfaces", "formula": "Dy4Ga120Zr32H18N120O79", "method": "Quenched from the melt with the learned potential PET-MAD, and partly relaxed in r²SCAN (our DFT code) with the channel's inner planes held. The barriers use this stack's line-up, HSE06 edges for the channel, and dielectric-dependent PBE0 edges for the vibrating glass. The channel is two mirrored halves, whose backs are capped with hydrogen and face each other across a gap.", "check_against_measurements": {"summary": "Barriers for holes were compared with 18 photoemission values from three groups, mostly of simple oxides on GaN. A change of insulator within one group's values was 0.63 eV off, against 1.03 eV for predicting no change, but among the metal oxides alone it was hardly better than predicting no change. Barriers for electrons failed the same check (1.6 eV off, no better than no change), and oxynitrides, the interface's own dipole and the other properties are unchecked.", "properties": {"barrier for holes": {"bar": "missed, with an error in a change of 0.63 eV, where 0.5 was allowed and predicting no change gives 1.03", "least_change_taken_as_resolved": "0.65 eV"}}, "failed": {"barrier for electrons": "an error in a change of 1.63 eV, against a bar of 0.50 and 1.60 for predicting no change"}}, "known_limit": "Against 12 measured cases on GaN and SiC, ten of this method's conduction edges were within about 0.8 eV, as often high as low. MgO's was about 3 eV too low, and that of an oxide of Al and Ti 1.5 eV too high. So a change in the barrier for electrons between insulators was no better than predicting none. Where our DFT code holds a lanthanide's 4f shell in the core, it uses pslibrary's PAW files with an added f projector. That projector was set by agreement with VASP, so a repeat in VASP isn't wholly independent.", "caveats": ["The learned potential treated Dy as Y. DFT has Dy with its 4f shell in the core, so the edges leave out any 4f levels.", "By our own rule, a cell is partly crystallised if its cations' strongest Bragg peak is over half a perfect crystal's. Glassy ones have 0.15 to 0.4 of it, and some lie between.", "The hybrid's gaps of these glasses can miss those of real films by about 2 eV either way. Silica's is 9.9 eV against a measured 8.9 (Afanas'ev and Stesmans, 2000), and MgO's barriers on GaN are 2.3 eV for holes and 0.1 for electrons, against a measured 1.2 and 2.8 (Supardan and colleagues, 2019)."], "against_photoemission": "This very pair wasn't compared. In the check's ZrO₂ on GaN, the insulator's conduction edge over the channel's valence edge is 0.32 eV below one group's measured value, and the barrier for holes is 0.75 eV above one group's measured value. This design may miss by another amount.", "quench_ps": 13.8, "partly_crystallised": false, "strongest_bragg_peak_of_the_cations": 0.43, "barriers_ev": {"electrons": 1.284, "holes": 1.06}, "r2scan_gap_at_one_k_point_ev": 2.356, "largest_force_left_ev_angstrom": 0.059, "structure_from_learned_potential": {"lattice_angstrom": [[9.567, 5.524, 0.0], [-9.567, 5.524, 0.0], [0.0, 0.0, 44.631]], "sites_fractional": [["Ga", 1.0, 0.5002, 0.6296], ["Ga", 0.1727, 0.8368, 0.6271], ["Ga", 0.0049, 0.0049, 0.6266], ["Ga", 0.1725, 0.3368, 0.6267], ["Ga", 0.3323, 0.6652, 0.63], ["Ga", 0.3355, 0.1705, 0.6268], ["Ga", 0.5062, 0.5057, 0.6288], ["Ga", 0.6736, 0.8375, 0.63], ["Ga", 0.5, 0.0003, 0.6301], ["Ga", 0.6672, 0.3351, 0.6275], ["Ga", 0.8415, 0.6727, 0.6283], ["Ga", 0.8348, 0.1703, 0.6276], ["N", 0.1665, 0.6659, 0.6145], ["N", 0.3375, 0.0039, 0.6136], ["N", 0.1699, 0.1699, 0.6129], ["N", 0.3398, 0.5057, 0.614], ["N", 0.5022, 0.8333, 0.6165], ["N", 0.503, 0.3381, 0.6137], ["N", 0.6744, 0.6726, 0.6142], ["N", 0.8363, 0.0033, 0.6138], ["N", 0.6655, 0.1665, 0.6144], ["N", 0.8355, 0.5024, 0.6148], ["N", 0.006, 0.8379, 0.6136], ["N", 0.0032, 0.3365, 0.6142], ["Ga", 0.1666, 0.666, 0.5707], ["Ga", 0.3343, 0.0006, 0.5702], ["Ga", 0.1672, 0.1671, 0.5697], ["Ga", 0.3349, 0.5015, 0.5705], ["Ga", 0.5004, 0.8333, 0.5716], ["Ga", 0.5006, 0.3345, 0.5703], ["Ga", 0.6677, 0.6678, 0.5707], ["Ga", 0.8332, 1.0, 0.5703], ["Ga", 0.666, 0.1661, 0.5706], ["Ga", 0.834, 0.5006, 0.5707], ["Ga", 0.0006, 0.8337, 0.5701], ["Ga", 0.0003, 0.3339, 0.5705], ["N", 0.0, 0.5, 0.5561], ["N", 0.1667, 0.8333, 0.5561], ["N", 0.0, 0.0, 0.5561], ["N", 0.1667, 0.3333, 0.5561], ["N", 0.3333, 0.6667, 0.5561], ["N", 0.3333, 0.1667, 0.5561], ["N", 0.5, 0.5, 0.5561], ["N", 0.6667, 0.8333, 0.5561], ["N", 0.5, 0.0, 0.5561], ["N", 0.6667, 0.3333, 0.5561], ["N", 0.8333, 0.6667, 0.5561], ["N", 0.8333, 0.1667, 0.5561], ["Ga", 0.0, 0.5, 0.5123], ["Ga", 0.1667, 0.8333, 0.5123], ["Ga", 0.0, 0.0, 0.5123], ["Ga", 0.1667, 0.3333, 0.5123], ["Ga", 0.3333, 0.6667, 0.5123], ["Ga", 0.3333, 0.1667, 0.5123], ["Ga", 0.5, 0.5, 0.5123], ["Ga", 0.6667, 0.8333, 0.5123], ["Ga", 0.5, 0.0, 0.5123], ["Ga", 0.6667, 0.3333, 0.5123], ["Ga", 0.8333, 0.6667, 0.5123], ["Ga", 0.8333, 0.1667, 0.5123], ["N", 0.1667, 0.6667, 0.4979], ["N", 0.3333, 1.0, 0.4979], ["N", 0.1667, 0.1667, 0.4979], ["N", 0.3333, 0.5, 0.4979], ["N", 0.5, 0.8333, 0.4979], ["N", 0.5, 0.3333, 0.4979], ["N", 0.6667, 0.6667, 0.4979], ["N", 0.8333, 1.0, 0.4979], ["N", 0.6667, 0.1667, 0.4979], ["N", 0.8333, 0.5, 0.4979], ["N", 0.0, 0.8333, 0.4979], ["N", 1.0, 0.3333, 0.4979], ["Ga", 0.1667, 0.6667, 0.4541], ["Ga", 0.3333, 1.0, 0.4541], ["Ga", 0.1667, 0.1667, 0.4541], ["Ga", 0.3333, 0.5, 0.4541], ["Ga", 0.5, 0.8333, 0.4541], ["Ga", 0.5, 0.3333, 0.4541], ["Ga", 0.6667, 0.6667, 0.4541], ["Ga", 0.8333, 1.0, 0.4541], ["Ga", 0.6667, 0.1667, 0.4541], ["Ga", 0.8333, 0.5, 0.4541], ["Ga", 0.0, 0.8333, 0.4541], ["Ga", 1.0, 0.3333, 0.4541], ["N", 0.0, 0.5, 0.4397], ["N", 0.1667, 0.8333, 0.4397], ["N", 0.0, 0.0, 0.4397], ["N", 0.1667, 0.3333, 0.4397], ["N", 0.3333, 0.6667, 0.4397], ["N", 0.3333, 0.1667, 0.4397], ["N", 0.5, 0.5, 0.4397], ["N", 0.6667, 0.8333, 0.4397], ["N", 0.5, 0.0, 0.4397], ["N", 0.6667, 0.3333, 0.4397], ["N", 0.8333, 0.6667, 0.4397], ["N", 0.8333, 0.1667, 0.4397], ["Ga", 0.0, 0.5, 0.3959], ["Ga", 0.1667, 0.8333, 0.3959], ["Ga", 0.0, 0.0, 0.3959], ["Ga", 0.1667, 0.3333, 0.3959], ["Ga", 0.3333, 0.6667, 0.3959], ["Ga", 0.3333, 0.1667, 0.3959], ["Ga", 0.5, 0.5, 0.3959], ["Ga", 0.6667, 0.8333, 0.3959], ["Ga", 0.5, 0.0, 0.3959], ["Ga", 0.6667, 0.3333, 0.3959], ["Ga", 0.8333, 0.6667, 0.3959], ["Ga", 0.8333, 0.1667, 0.3959], ["N", 0.1667, 0.6667, 0.3815], ["N", 0.3333, 1.0, 0.3815], ["N", 0.1667, 0.1667, 0.3815], ["N", 0.3333, 0.5, 0.3815], ["N", 0.5, 0.8333, 0.3815], ["N", 0.5, 0.3333, 0.3815], ["N", 0.6667, 0.6667, 0.3815], ["N", 0.8333, 1.0, 0.3815], ["N", 0.6667, 0.1667, 0.3815], ["N", 0.8333, 0.5, 0.3815], ["N", 0.0, 0.8333, 0.3815], ["N", 1.0, 0.3333, 0.3815], ["H", 0.3333, 1.0, 0.3587], ["H", 0.1667, 0.1667, 0.3587], ["H", 0.3333, 0.5, 0.3587], ["H", 0.5, 0.8333, 0.3587], ["H", 0.6667, 0.6667, 0.3587], ["H", 0.6667, 0.1667, 0.3587], ["H", 0.8333, 0.5, 0.3587], ["H", 0.0, 0.8333, 0.3587], ["H", 1.0, 0.3333, 0.3587], ["Ga", 0.0043, 0.5019, 0.0], ["Ga", 0.1705, 0.8341, 0.0011], ["Ga", 0.001, 0.9984, 0.9999], ["Ga", 0.1672, 0.3307, 0.9986], ["Ga", 0.3345, 0.6664, 0.9997], ["Ga", 0.3349, 0.1649, 0.9995], ["Ga", 0.5006, 0.5002, 0.0004], ["Ga", 0.6655, 0.8291, 0.0], ["Ga", 0.5039, 0.9985, 0.0008], ["Ga", 0.6704, 0.3318, 0.0007], ["Ga", 0.8327, 0.6624, 0.0007], ["Ga", 0.8355, 0.1674, 0.9998], ["N", 0.1691, 0.6671, 0.0144], ["N", 0.3365, 0.0009, 0.0147], ["N", 0.1683, 0.1645, 0.014], ["N", 0.3321, 0.4979, 0.0139], ["N", 0.5004, 0.8306, 0.0148], ["N", 0.5015, 0.3322, 0.0135], ["N", 0.6675, 0.6647, 0.0149], ["N", 0.8339, 0.9989, 0.0133], ["N", 0.6693, 0.1654, 0.0148], ["N", 0.8365, 0.4982, 0.0149], ["N", 0.0013, 0.8325, 0.0144], ["N", 0.0025, 0.3334, 0.0139], ["Ga", 0.1671, 0.6666, 0.0582], ["Ga", 0.3338, 0.0005, 0.0583], ["Ga", 0.167, 0.1665, 0.0578], ["Ga", 0.3328, 0.4995, 0.0578], ["Ga", 0.4999, 0.8327, 0.0582], ["Ga", 0.5001, 0.3331, 0.0578], ["Ga", 0.6669, 0.6665, 0.0583], ["Ga", 0.8334, 0.9999, 0.0577], ["Ga", 0.6672, 0.1665, 0.0583], ["Ga", 0.834, 0.4999, 0.0583], ["Ga", 0.0002, 0.8335, 0.0581], ["Ga", 0.0006, 0.3333, 0.0577], ["N", 0.0, 0.5, 0.0725], ["N", 0.1667, 0.8333, 0.0725], ["N", 0.0, 0.0, 0.0725], ["N", 0.1667, 0.3333, 0.0725], ["N", 0.3333, 0.6667, 0.0725], ["N", 0.3333, 0.1667, 0.0725], ["N", 0.5, 0.5, 0.0725], ["N", 0.6667, 0.8333, 0.0725], ["N", 0.5, 0.0, 0.0725], ["N", 0.6667, 0.3333, 0.0725], ["N", 0.8333, 0.6667, 0.0725], ["N", 0.8333, 0.1667, 0.0725], ["Ga", 0.0, 0.5, 0.1164], ["Ga", 0.1667, 0.8333, 0.1164], ["Ga", 0.0, 0.0, 0.1164], ["Ga", 0.1667, 0.3333, 0.1164], ["Ga", 0.3333, 0.6667, 0.1164], ["Ga", 0.3333, 0.1667, 0.1164], ["Ga", 0.5, 0.5, 0.1164], ["Ga", 0.6667, 0.8333, 0.1164], ["Ga", 0.5, 0.0, 0.1164], ["Ga", 0.6667, 0.3333, 0.1164], ["Ga", 0.8333, 0.6667, 0.1164], ["Ga", 0.8333, 0.1667, 0.1164], ["N", 0.1667, 0.6667, 0.1307], ["N", 0.3333, 1.0, 0.1307], ["N", 0.1667, 0.1667, 0.1307], ["N", 0.3333, 0.5, 0.1307], ["N", 0.5, 0.8333, 0.1307], ["N", 0.5, 0.3333, 0.1307], ["N", 0.6667, 0.6667, 0.1307], ["N", 0.8333, 1.0, 0.1307], ["N", 0.6667, 0.1667, 0.1307], ["N", 0.8333, 0.5, 0.1307], ["N", 0.0, 0.8333, 0.1307], ["N", 1.0, 0.3333, 0.1307], ["Ga", 0.1667, 0.6667, 0.1746], ["Ga", 0.3333, 1.0, 0.1746], ["Ga", 0.1667, 0.1667, 0.1746], ["Ga", 0.3333, 0.5, 0.1746], ["Ga", 0.5, 0.8333, 0.1746], ["Ga", 0.5, 0.3333, 0.1746], ["Ga", 0.6667, 0.6667, 0.1746], ["Ga", 0.8333, 1.0, 0.1746], ["Ga", 0.6667, 0.1667, 0.1746], ["Ga", 0.8333, 0.5, 0.1746], ["Ga", 0.0, 0.8333, 0.1746], ["Ga", 1.0, 0.3333, 0.1746], ["N", 0.0, 0.5, 0.1889], ["N", 0.1667, 0.8333, 0.1889], ["N", 0.0, 0.0, 0.1889], ["N", 0.1667, 0.3333, 0.1889], ["N", 0.3333, 0.6667, 0.1889], ["N", 0.3333, 0.1667, 0.1889], ["N", 0.5, 0.5, 0.1889], ["N", 0.6667, 0.8333, 0.1889], ["N", 0.5, 0.0, 0.1889], ["N", 0.6667, 0.3333, 0.1889], ["N", 0.8333, 0.6667, 0.1889], ["N", 0.8333, 0.1667, 0.1889], ["Ga", 0.0, 0.5, 0.2328], ["Ga", 0.1667, 0.8333, 0.2328], ["Ga", 0.0, 0.0, 0.2328], ["Ga", 0.1667, 0.3333, 0.2328], ["Ga", 0.3333, 0.6667, 0.2328], ["Ga", 0.3333, 0.1667, 0.2328], ["Ga", 0.5, 0.5, 0.2328], ["Ga", 0.6667, 0.8333, 0.2328], ["Ga", 0.5, 0.0, 0.2328], ["Ga", 0.6667, 0.3333, 0.2328], ["Ga", 0.8333, 0.6667, 0.2328], ["Ga", 0.8333, 0.1667, 0.2328], ["N", 0.1667, 0.6667, 0.2471], ["N", 0.3333, 1.0, 0.2471], ["N", 0.1667, 0.1667, 0.2471], ["N", 0.3333, 0.5, 0.2471], ["N", 0.5, 0.8333, 0.2471], ["N", 0.5, 0.3333, 0.2471], ["N", 0.6667, 0.6667, 0.2471], ["N", 0.8333, 1.0, 0.2471], ["N", 0.6667, 0.1667, 0.2471], ["N", 0.8333, 0.5, 0.2471], ["N", 0.0, 0.8333, 0.2471], ["N", 1.0, 0.3333, 0.2471], ["H", 0.3333, 1.0, 0.27], ["H", 0.1667, 0.1667, 0.27], ["H", 0.3333, 0.5, 0.27], ["H", 0.5, 0.8333, 0.27], ["H", 0.6667, 0.6667, 0.27], ["H", 0.6667, 0.1667, 0.27], ["H", 0.8333, 0.5, 0.27], ["H", 0.0, 0.8333, 0.27], ["H", 1.0, 0.3333, 0.27], ["O", 0.554, 0.55, 0.8979], ["O", 0.009, 0.792, 0.8551], ["Zr", 0.1261, 0.1253, 0.8011], ["O", 0.5033, 0.5065, 0.9589], ["O", 0.647, 0.9099, 0.7794], ["Zr", 0.5993, 0.7592, 0.861], ["O", 0.3315, 0.6579, 0.9579], ["Zr", 0.4535, 0.2059, 0.8183], ["O", 0.2291, 0.7189, 0.8449], ["O", 0.5055, 0.1545, 0.9059], ["O", 0.8767, 0.861, 0.7184], ["O", 0.3166, 0.6628, 0.7835], ["O", 0.3051, 0.1326, 0.7844], ["O", 0.9844, 0.4765, 0.6717], ["Zr", 0.2359, 0.9703, 0.7568], ["O", 0.1846, 0.3776, 0.8561], ["O", 0.7141, 0.8497, 0.6712], ["O", 0.6645, 0.3262, 0.6693], ["O", 0.6186, 0.6773, 0.7345], ["O", 0.8852, 0.2491, 0.8361], ["Zr", 0.5938, 0.0247, 0.7493], ["O", 0.8662, 0.8297, 0.9076], ["Zr", 0.1839, 0.6121, 0.9237], ["O", 0.6281, 0.176, 0.8321], ["O", 0.4622, 0.5188, 0.7765], ["O", 0.0435, 0.9575, 0.7712], ["Zr", 0.1639, 0.1619, 0.9314], ["O", 0.034, 0.4467, 0.791], ["Zr", 0.9392, 0.9287, 0.8672], ["Zr", 0.3863, 0.4067, 0.8681], ["O", 0.3237, 0.2914, 0.9056], ["Zr", 0.8496, 0.3431, 0.935], ["O", 0.7935, 0.043, 0.7341], ["O", 0.7461, 0.4275, 0.9039], ["O", 0.8724, 0.6971, 0.6702], ["Zr", 0.6528, 0.5328, 0.7656], ["O", 0.5218, 0.3215, 0.8592], ["Zr", 0.2599, 0.2555, 0.7025], ["O", 0.1701, 0.9786, 0.9066], ["O", 0.7646, 0.7125, 0.7846], ["O", 0.3334, 0.995, 0.8386], ["Zr", 0.8171, 0.3796, 0.8052], ["Zr", 0.6572, 0.2532, 0.8749], ["O", 0.7862, 0.9644, 0.852], ["O", 0.3022, 0.8211, 0.9066], ["O", 0.1792, 0.8416, 0.9592], ["Zr", 0.8732, 0.0446, 0.6932], ["O", 0.9789, 0.4283, 0.7289], ["Zr", 0.3632, 0.9964, 0.9334], ["Dy", 0.2722, 0.4708, 0.8096], ["O", 0.7422, 0.5283, 0.7209], ["O", 0.8468, 0.6622, 0.9601], ["Zr", 0.825, 0.8896, 0.7635], ["Zr", 0.9964, 0.8059, 0.9365], ["Zr", 0.2035, 0.8531, 0.8703], ["Zr", 0.6954, 0.6706, 0.6937], ["O", 0.6515, 0.8168, 0.9589], ["Zr", 0.0828, 0.6105, 0.7637], ["O", 0.4984, 0.9941, 0.96], ["Zr", 0.7267, 0.05, 0.817], ["Zr", 0.842, 0.6098, 0.8752], ["Zr", 0.494, 0.1755, 0.6953], ["O", 0.5437, 0.5368, 0.6689], ["Zr", 0.4942, 0.6531, 0.9315], ["O", 0.3099, 0.4558, 0.72], ["O", 0.4488, 0.5844, 0.8424], ["O", 0.2002, 0.3526, 0.6674], ["O", 0.8313, 0.1625, 0.6686], ["O", 0.0013, 0.9892, 0.9573], ["O", 0.3458, 0.1886, 0.668], ["O", 0.7569, 0.1959, 0.7804], ["O", 0.4562, 0.0073, 0.7825], ["O", 0.1777, 0.0502, 0.7183], ["Dy", 0.9637, 0.2491, 0.7583], ["O", 0.1785, 0.8, 0.7841], ["O", 0.9061, 0.0639, 0.7928], ["O", 0.1608, 0.298, 0.9581], ["O", 0.0251, 0.425, 0.9033], ["O", 0.8742, 0.5387, 0.7743], ["O", 0.1575, 0.2935, 0.7792], ["O", 0.5384, 0.8777, 0.8342], ["O", 0.0199, 0.6767, 0.9042], ["O", 0.3202, 0.5718, 0.9045], ["O", 0.8347, 0.1748, 0.9578], ["O", 0.7566, 0.7166, 0.8556], ["O", 0.439, 0.287, 0.7211], ["O", 0.3356, 0.1572, 0.9565], ["Zr", 0.9958, 0.2734, 0.8735], ["Zr", 0.4186, 0.6306, 0.7461], ["O", 0.6736, 0.2177, 0.7216], ["O", 0.0828, 0.0834, 0.8439], ["O", 0.4693, 0.991, 0.6713], ["O", 0.7846, 0.1938, 0.8985], ["O", 0.0174, 0.5005, 0.9579], ["Zr", 0.3194, 0.8165, 0.6996], ["Dy", 0.5374, 0.367, 0.9294], ["Dy", 0.7846, 0.9879, 0.9283], ["O", 0.0211, 0.0159, 0.6685], ["O", 0.4875, 0.8333, 0.7263], ["O", 0.3316, 0.299, 0.8254], ["O", 0.9947, 0.1157, 0.9001], ["O", 0.1256, 0.7869, 0.7258], ["O", 0.2939, 0.6528, 0.6714], ["Zr", 0.3568, 0.8359, 0.8124], ["O", 0.1823, 0.8433, 0.6686], ["O", 0.229, 0.6307, 0.7277], ["O", 0.5982, 0.8261, 0.9023], ["O", 0.0526, 0.2297, 0.7134], ["Zr", 0.1442, 0.4622, 0.6968], ["Zr", 0.0445, 0.8686, 0.6952], ["Zr", 0.8121, 0.4072, 0.7032], ["O", 0.3994, 0.0067, 0.7259], ["O", 0.6174, 0.3627, 0.7931], ["O", 0.8201, 0.4612, 0.847], ["O", 0.6876, 0.3368, 0.9594]]}, "structure_after_r2scan": {"lattice_angstrom": [[9.567, 5.524, 0.0], [-9.567, 5.524, 0.0], [0.0, 0.0, 44.631]], "sites_fractional": [["Ga", 0.9956, 0.5003, 0.6298], ["Ga", 0.1685, 0.8374, 0.6276], ["Ga", 0.0008, 0.0059, 0.627], ["Ga", 0.1684, 0.3376, 0.627], ["Ga", 0.3278, 0.6656, 0.6307], ["Ga", 0.3311, 0.1708, 0.627], ["Ga", 0.5017, 0.5058, 0.6289], ["Ga", 0.6692, 0.838, 0.63], ["Ga", 0.4957, 0.0007, 0.6306], ["Ga", 0.6631, 0.3351, 0.6277], ["Ga", 0.8368, 0.6729, 0.6287], ["Ga", 0.8308, 0.1707, 0.6277], ["N", 0.1627, 0.6667, 0.6148], ["N", 0.3335, 0.0042, 0.6138], ["N", 0.1661, 0.1708, 0.6131], ["N", 0.3357, 0.5062, 0.6142], ["N", 0.498, 0.8338, 0.6167], ["N", 0.4991, 0.3382, 0.6139], ["N", 0.6705, 0.6729, 0.6144], ["N", 0.8327, 0.0037, 0.6139], ["N", 0.6616, 0.1667, 0.6145], ["N", 0.8316, 0.5029, 0.6149], ["N", 0.0019, 0.8384, 0.614], ["N", 0.9995, 0.337, 0.6142], ["Ga", 0.1662, 0.6661, 0.5709], ["Ga", 0.3339, 0.0006, 0.5704], ["Ga", 0.1666, 0.1672, 0.5698], ["Ga", 0.3344, 0.5016, 0.5707], ["Ga", 0.4997, 0.8332, 0.5717], ["Ga", 0.5, 0.3345, 0.5704], ["Ga", 0.6674, 0.6678, 0.5708], ["Ga", 0.8328, 0.0, 0.5704], ["Ga", 0.6653, 0.166, 0.5707], ["Ga", 0.8335, 0.5006, 0.5708], ["Ga", 0.0002, 0.8338, 0.5703], ["Ga", 0.9999, 0.334, 0.5705], ["N", 0.0, 0.5, 0.5561], ["N", 0.1667, 0.8333, 0.5561], ["N", 0.0, 0.0, 0.5561], ["N", 0.1667, 0.3333, 0.5561], ["N", 0.3333, 0.6667, 0.5561], ["N", 0.3333, 0.1667, 0.5561], ["N", 0.5, 0.5, 0.5561], ["N", 0.6667, 0.8333, 0.5561], ["N", 0.5, 0.0, 0.5561], ["N", 0.6667, 0.3333, 0.5561], ["N", 0.8333, 0.6667, 0.5561], ["N", 0.8333, 0.1667, 0.5561], ["Ga", 0.0, 0.5, 0.5123], ["Ga", 0.1667, 0.8333, 0.5123], ["Ga", 0.0, 0.0, 0.5123], ["Ga", 0.1667, 0.3333, 0.5123], ["Ga", 0.3333, 0.6667, 0.5123], ["Ga", 0.3333, 0.1667, 0.5123], ["Ga", 0.5, 0.5, 0.5123], ["Ga", 0.6667, 0.8333, 0.5123], ["Ga", 0.5, 0.0, 0.5123], ["Ga", 0.6667, 0.3333, 0.5123], ["Ga", 0.8333, 0.6667, 0.5123], ["Ga", 0.8333, 0.1667, 0.5123], ["N", 0.1667, 0.6667, 0.4979], ["N", 0.3333, 1.0, 0.4979], ["N", 0.1667, 0.1667, 0.4979], ["N", 0.3333, 0.5, 0.4979], ["N", 0.5, 0.8333, 0.4979], ["N", 0.5, 0.3333, 0.4979], ["N", 0.6667, 0.6667, 0.4979], ["N", 0.8333, 1.0, 0.4979], ["N", 0.6667, 0.1667, 0.4979], ["N", 0.8333, 0.5, 0.4979], ["N", 0.0, 0.8333, 0.4979], ["N", 1.0, 0.3333, 0.4979], ["Ga", 0.1667, 0.6667, 0.4541], ["Ga", 0.3333, 1.0, 0.4541], ["Ga", 0.1667, 0.1667, 0.4541], ["Ga", 0.3333, 0.5, 0.4541], ["Ga", 0.5, 0.8333, 0.4541], ["Ga", 0.5, 0.3333, 0.4541], ["Ga", 0.6667, 0.6667, 0.4541], ["Ga", 0.8333, 1.0, 0.4541], ["Ga", 0.6667, 0.1667, 0.4541], ["Ga", 0.8333, 0.5, 0.4541], ["Ga", 0.0, 0.8333, 0.4541], ["Ga", 1.0, 0.3333, 0.4541], ["N", 0.0, 0.5, 0.4397], ["N", 0.1667, 0.8333, 0.4397], ["N", 0.0, 0.0, 0.4397], ["N", 0.1667, 0.3333, 0.4397], ["N", 0.3333, 0.6667, 0.4397], ["N", 0.3333, 0.1667, 0.4397], ["N", 0.5, 0.5, 0.4397], ["N", 0.6667, 0.8333, 0.4397], ["N", 0.5, 0.0, 0.4397], ["N", 0.6667, 0.3333, 0.4397], ["N", 0.8333, 0.6667, 0.4397], ["N", 0.8333, 0.1667, 0.4397], ["Ga", 0.0, 0.5, 0.3959], ["Ga", 0.1667, 0.8333, 0.3959], ["Ga", 0.0, 0.0, 0.3959], ["Ga", 0.1667, 0.3333, 0.3959], ["Ga", 0.3333, 0.6667, 0.3959], ["Ga", 0.3333, 0.1667, 0.3959], ["Ga", 0.5, 0.5, 0.3959], ["Ga", 0.6667, 0.8333, 0.3959], ["Ga", 0.5, 0.0, 0.3959], ["Ga", 0.6667, 0.3333, 0.3959], ["Ga", 0.8333, 0.6667, 0.3959], ["Ga", 0.8333, 0.1667, 0.3959], ["N", 0.1667, 0.6667, 0.3815], ["N", 0.3333, 1.0, 0.3815], ["N", 0.1667, 0.1667, 0.3815], ["N", 0.3333, 0.5, 0.3815], ["N", 0.5, 0.8333, 0.3815], ["N", 0.5, 0.3333, 0.3815], ["N", 0.6667, 0.6667, 0.3815], ["N", 0.8333, 1.0, 0.3815], ["N", 0.6667, 0.1667, 0.3815], ["N", 0.8333, 0.5, 0.3815], ["N", 0.0, 0.8333, 0.3815], ["N", 1.0, 0.3333, 0.3815], ["H", 0.3333, 1.0, 0.3587], ["H", 0.1667, 0.1667, 0.3587], ["H", 0.3333, 0.5, 0.3587], ["H", 0.5, 0.8333, 0.3587], ["H", 0.6667, 0.6667, 0.3587], ["H", 0.6667, 0.1667, 0.3587], ["H", 0.8333, 0.5, 0.3587], ["H", 0.0, 0.8333, 0.3587], ["H", 1.0, 0.3333, 0.3587], ["Ga", 0.004, 0.5002, 0.9994], ["Ga", 0.1679, 0.8322, 0.001], ["Ga", 0.9998, 0.9959, 1.0], ["Ga", 0.1662, 0.3283, 0.9988], ["Ga", 0.3343, 0.6634, 0.9992], ["Ga", 0.3334, 0.1617, 0.9992], ["Ga", 0.5, 0.497, 0.0008], ["Ga", 0.6652, 0.8274, 0.0002], ["Ga", 0.5011, 0.9955, 0.0004], ["Ga", 0.6698, 0.3298, 0.0008], ["Ga", 0.8317, 0.6607, 0.0012], ["Ga", 0.8341, 0.1659, 0.9999], ["N", 0.1693, 0.6655, 0.0139], ["N", 0.3349, 0.9985, 0.0147], ["N", 0.1675, 0.1622, 0.014], ["N", 0.3317, 0.4957, 0.014], ["N", 0.4994, 0.8283, 0.0145], ["N", 0.5003, 0.329, 0.0137], ["N", 0.6664, 0.6628, 0.0151], ["N", 0.8331, 0.9976, 0.0134], ["N", 0.667, 0.1623, 0.0148], ["N", 0.8366, 0.4964, 0.0148], ["N", 0.9999, 0.8306, 0.0148], ["N", 0.0017, 0.332, 0.0139], ["Ga", 0.1671, 0.6664, 0.0579], ["Ga", 0.3337, 0.0003, 0.0581], ["Ga", 0.167, 0.1663, 0.0578], ["Ga", 0.3327, 0.4994, 0.0578], ["Ga", 0.4996, 0.8325, 0.058], ["Ga", 0.4998, 0.3325, 0.0578], ["Ga", 0.6667, 0.6664, 0.0584], ["Ga", 0.8333, 0.9998, 0.0577], ["Ga", 0.6667, 0.1659, 0.0582], ["Ga", 0.8342, 0.4996, 0.0582], ["Ga", 0.0001, 0.8333, 0.0582], ["Ga", 0.0005, 0.3334, 0.0577], ["N", 0.0, 0.5, 0.0725], ["N", 0.1667, 0.8333, 0.0725], ["N", 0.0, 0.0, 0.0725], ["N", 0.1667, 0.3333, 0.0725], ["N", 0.3333, 0.6667, 0.0725], ["N", 0.3333, 0.1667, 0.0725], ["N", 0.5, 0.5, 0.0725], ["N", 0.6667, 0.8333, 0.0725], ["N", 0.5, 0.0, 0.0725], ["N", 0.6667, 0.3333, 0.0725], ["N", 0.8333, 0.6667, 0.0725], ["N", 0.8333, 0.1667, 0.0725], ["Ga", 0.0, 0.5, 0.1164], ["Ga", 0.1667, 0.8333, 0.1164], ["Ga", 0.0, 0.0, 0.1164], ["Ga", 0.1667, 0.3333, 0.1164], ["Ga", 0.3333, 0.6667, 0.1164], ["Ga", 0.3333, 0.1667, 0.1164], ["Ga", 0.5, 0.5, 0.1164], ["Ga", 0.6667, 0.8333, 0.1164], ["Ga", 0.5, 0.0, 0.1164], ["Ga", 0.6667, 0.3333, 0.1164], ["Ga", 0.8333, 0.6667, 0.1164], ["Ga", 0.8333, 0.1667, 0.1164], ["N", 0.1667, 0.6667, 0.1307], ["N", 0.3333, 1.0, 0.1307], ["N", 0.1667, 0.1667, 0.1307], ["N", 0.3333, 0.5, 0.1307], ["N", 0.5, 0.8333, 0.1307], ["N", 0.5, 0.3333, 0.1307], ["N", 0.6667, 0.6667, 0.1307], ["N", 0.8333, 1.0, 0.1307], ["N", 0.6667, 0.1667, 0.1307], ["N", 0.8333, 0.5, 0.1307], ["N", 0.0, 0.8333, 0.1307], ["N", 1.0, 0.3333, 0.1307], ["Ga", 0.1667, 0.6667, 0.1746], ["Ga", 0.3333, 1.0, 0.1746], ["Ga", 0.1667, 0.1667, 0.1746], ["Ga", 0.3333, 0.5, 0.1746], ["Ga", 0.5, 0.8333, 0.1746], ["Ga", 0.5, 0.3333, 0.1746], ["Ga", 0.6667, 0.6667, 0.1746], ["Ga", 0.8333, 1.0, 0.1746], ["Ga", 0.6667, 0.1667, 0.1746], ["Ga", 0.8333, 0.5, 0.1746], ["Ga", 0.0, 0.8333, 0.1746], ["Ga", 1.0, 0.3333, 0.1746], ["N", 0.0, 0.5, 0.1889], ["N", 0.1667, 0.8333, 0.1889], ["N", 0.0, 0.0, 0.1889], ["N", 0.1667, 0.3333, 0.1889], ["N", 0.3333, 0.6667, 0.1889], ["N", 0.3333, 0.1667, 0.1889], ["N", 0.5, 0.5, 0.1889], ["N", 0.6667, 0.8333, 0.1889], ["N", 0.5, 0.0, 0.1889], ["N", 0.6667, 0.3333, 0.1889], ["N", 0.8333, 0.6667, 0.1889], ["N", 0.8333, 0.1667, 0.1889], ["Ga", 0.0, 0.5, 0.2328], ["Ga", 0.1667, 0.8333, 0.2328], ["Ga", 0.0, 0.0, 0.2328], ["Ga", 0.1667, 0.3333, 0.2328], ["Ga", 0.3333, 0.6667, 0.2328], ["Ga", 0.3333, 0.1667, 0.2328], ["Ga", 0.5, 0.5, 0.2328], ["Ga", 0.6667, 0.8333, 0.2328], ["Ga", 0.5, 0.0, 0.2328], ["Ga", 0.6667, 0.3333, 0.2328], ["Ga", 0.8333, 0.6667, 0.2328], ["Ga", 0.8333, 0.1667, 0.2328], ["N", 0.1667, 0.6667, 0.2471], ["N", 0.3333, 1.0, 0.2471], ["N", 0.1667, 0.1667, 0.2471], ["N", 0.3333, 0.5, 0.2471], ["N", 0.5, 0.8333, 0.2471], ["N", 0.5, 0.3333, 0.2471], ["N", 0.6667, 0.6667, 0.2471], ["N", 0.8333, 1.0, 0.2471], ["N", 0.6667, 0.1667, 0.2471], ["N", 0.8333, 0.5, 0.2471], ["N", 0.0, 0.8333, 0.2471], ["N", 1.0, 0.3333, 0.2471], ["H", 0.3333, 1.0, 0.27], ["H", 0.1667, 0.1667, 0.27], ["H", 0.3333, 0.5, 0.27], ["H", 0.5, 0.8333, 0.27], ["H", 0.6667, 0.6667, 0.27], ["H", 0.6667, 0.1667, 0.27], ["H", 0.8333, 0.5, 0.27], ["H", 0.0, 0.8333, 0.27], ["H", 1.0, 0.3333, 0.27], ["O", 0.5728, 0.5433, 0.8991], ["O", 0.9865, 0.8004, 0.8543], ["Zr", 0.1098, 0.1304, 0.8031], ["O", 0.5034, 0.4984, 0.9595], ["O", 0.6331, 0.9136, 0.7797], ["Zr", 0.577, 0.7705, 0.8601], ["O", 0.3349, 0.6479, 0.9574], ["Zr", 0.4378, 0.2035, 0.8192], ["O", 0.2088, 0.7117, 0.8446], ["O", 0.4962, 0.142, 0.9056], ["O", 0.8624, 0.8616, 0.7187], ["O", 0.3013, 0.6648, 0.784], ["O", 0.2864, 0.1316, 0.7859], ["O", 0.9738, 0.4768, 0.6717], ["Zr", 0.2166, 0.975, 0.7569], ["O", 0.1771, 0.3865, 0.8569], ["O", 0.7023, 0.8507, 0.6715], ["O", 0.6525, 0.3265, 0.6694], ["O", 0.6015, 0.6756, 0.7346], ["O", 0.8662, 0.2584, 0.837], ["Zr", 0.579, 0.0288, 0.7497], ["O", 0.8519, 0.8306, 0.9081], ["Zr", 0.1882, 0.5938, 0.9229], ["O", 0.6096, 0.1734, 0.832], ["O", 0.4467, 0.5211, 0.7772], ["O", 0.0271, 0.9631, 0.7722], ["Zr", 0.1555, 0.1573, 0.9314], ["O", 0.0158, 0.4496, 0.791], ["Zr", 0.9154, 0.9282, 0.8674], ["Zr", 0.378, 0.4064, 0.8691], ["O", 0.3175, 0.2889, 0.9062], ["Zr", 0.8473, 0.342, 0.9342], ["O", 0.7807, 0.0467, 0.7345], ["O", 0.7355, 0.4163, 0.9045], ["O", 0.8592, 0.696, 0.6707], ["Zr", 0.6385, 0.535, 0.7661], ["O", 0.5062, 0.3133, 0.8604], ["Zr", 0.2455, 0.2563, 0.7023], ["O", 0.1632, 0.9734, 0.9073], ["O", 0.7483, 0.7163, 0.7847], ["O", 0.3056, 0.9875, 0.8393], ["Zr", 0.8014, 0.3853, 0.8063], ["Zr", 0.6491, 0.2485, 0.8749], ["O", 0.7647, 0.9759, 0.8537], ["O", 0.2758, 0.7989, 0.9066], ["O", 0.1686, 0.8405, 0.9595], ["Zr", 0.8611, 0.0458, 0.6937], ["O", 0.9642, 0.4311, 0.7292], ["Zr", 0.3505, 0.9839, 0.9325], ["Dy", 0.2634, 0.4768, 0.8109], ["O", 0.7262, 0.5277, 0.7211], ["O", 0.8423, 0.6612, 0.9607], ["Zr", 0.8102, 0.8937, 0.7639], ["Zr", 0.9865, 0.802, 0.936], ["Zr", 0.1718, 0.8365, 0.8705], ["Zr", 0.6807, 0.6707, 0.6941], ["O", 0.6514, 0.8143, 0.9591], ["Zr", 0.0631, 0.6124, 0.7636], ["O", 0.4856, 0.9835, 0.9597], ["Zr", 0.7096, 0.0548, 0.8167], ["Zr", 0.7991, 0.6051, 0.8775], ["Zr", 0.4804, 0.1757, 0.6954], ["O", 0.5304, 0.536, 0.6692], ["Zr", 0.5041, 0.6479, 0.9321], ["O", 0.295, 0.4561, 0.7206], ["O", 0.4412, 0.5837, 0.8435], ["O", 0.1875, 0.3537, 0.6677], ["O", 0.821, 0.1625, 0.6686], ["O", 0.9986, 0.9866, 0.9578], ["O", 0.3329, 0.1871, 0.6681], ["O", 0.7416, 0.2008, 0.7805], ["O", 0.4425, 0.0118, 0.7831], ["O", 0.1604, 0.0512, 0.7187], ["Dy", 0.9487, 0.2527, 0.7591], ["O", 0.1608, 0.8027, 0.7839], ["O", 0.8897, 0.0684, 0.7935], ["O", 0.1589, 0.2964, 0.9584], ["O", 0.0251, 0.416, 0.9034], ["O", 0.857, 0.5427, 0.7747], ["O", 0.1414, 0.2956, 0.7811], ["O", 0.5174, 0.8828, 0.8334], ["O", 0.9878, 0.6732, 0.9018], ["O", 0.3316, 0.5598, 0.9039], ["O", 0.8305, 0.1743, 0.9581], ["O", 0.7353, 0.7301, 0.8554], ["O", 0.4228, 0.2854, 0.7212], ["O", 0.3323, 0.1516, 0.9563], ["Zr", 0.9872, 0.2614, 0.8711], ["Zr", 0.4029, 0.6322, 0.7467], ["O", 0.6598, 0.2203, 0.7217], ["O", 0.0435, 0.1066, 0.8457], ["O", 0.4597, 0.9922, 0.6716], ["O", 0.7766, 0.1898, 0.899], ["O", 0.0181, 0.499, 0.9573], ["Zr", 0.3073, 0.8181, 0.7001], ["Dy", 0.5285, 0.3514, 0.9299], ["Dy", 0.7728, 0.9903, 0.9278], ["O", 0.0102, 0.0183, 0.6689], ["O", 0.4738, 0.8359, 0.727], ["O", 0.3123, 0.2939, 0.8275], ["O", 0.9835, 0.1113, 0.902], ["O", 0.1091, 0.7889, 0.7262], ["O", 0.2856, 0.6555, 0.6718], ["Zr", 0.333, 0.8379, 0.8123], ["O", 0.1708, 0.8449, 0.6691], ["O", 0.2142, 0.6331, 0.7279], ["O", 0.5853, 0.8225, 0.9029], ["O", 0.0395, 0.2332, 0.714], ["Zr", 0.1312, 0.4632, 0.6975], ["Zr", 0.0298, 0.8677, 0.6953], ["Zr", 0.7989, 0.4095, 0.7031], ["O", 0.3836, 0.0084, 0.726], ["O", 0.5999, 0.3651, 0.7941], ["O", 0.7929, 0.4682, 0.8471], ["O", 0.6855, 0.3324, 0.9597]]}, "definitions": "The barrier for holes is the channel's valence edge less the insulator's, and that for electrons is the insulator's conduction edge less the channel's. By our own rule, the glass's valence edge passes over one filled level for every 20 anions, which in oxides usually puts it 0.2 to 0.7 eV under the highest, and with nitrogen can put it further. Its conduction edge passes over up to as many empty levels that are spread over fewer than ten atoms.", "run_times": ["r²SCAN and HSE06 on the channel's crystal in our DFT code (4 atoms): 11 s on 16 vCPUs (Intel Xeon).", "melt, quench and vibrations of the glass with PET-MAD, 6 runs (103 atoms): 957 to 1,817 s each on 4 vCPUs (AMD EPYC, Intel Xeon).", "r²SCAN relaxation of the glass in our DFT code, 6 runs (103 atoms): 109 to 394 s each on 16 vCPUs (AMD EPYC, Intel Xeon).", "levels of the glass in our DFT code, once with HSE06 and twice with dielectric-dependent PBE0, 6 runs (103 atoms): 258 to 409 s each on 16 vCPUs (AMD EPYC, Intel Xeon).", "melt and quench of the insulator on the channel with PET-MAD, 10 runs (283 atoms): 874 to 2,782 s each on 16 vCPUs (AMD EPYC, Intel Xeon).", "r²SCAN relaxation of the stack in our DFT code, 10 runs (373 atoms): 318 to 993 s each on 16 vCPUs (AMD EPYC, Intel Xeon)."]}